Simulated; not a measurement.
{"material": "amorphous SiO₂/largely crystalline HfO₂ with an oxide layer of 50% Lu and 50% Nb", "family": "dipole layers between amorphous silica and largely crystalline hafnia", "design": {"dopant": "Nb", "codopant": "Lu", "share": 50}, "added_cations_1e14_per_cm2": {"Lu": 3.63, "Nb": 3.63}, "method": "Learned potentials made this structure. NEP89 quenched the two films, and PET-MAD relaxed them, and then, with every mass set to 25 u, melted the middle of the stack at 5000 K, held it at 3200 K for 4.5 ps, cooled it to 1400 K in 9 ps and then to 100 K, and relaxed it. r²SCAN at 500 eV (PAW, Γ point, dipole correction) then relaxed it for up to 12 steps, towards 0.12 eV/Å. Atoms tagged 0 stayed where the potentials put them, and those tagged 2 moved as one body. The undoped stacks' and crystalline oxides' values were calculated beforehand in the DFT code, with the same PAW files. A threshold shift is the vacuum step of a blank, which is the same stack with a layer of HfO₂, less this stack's.", "check_against_measurements": "This method missed its check: for six elements, differences between mean shifts were 0.32 V off, where 0.25 was allowed and predicting no change gives 0.44. That supports a large change's direction, and not its size. The other quantities are unchecked. No measured shift was compared for Lu. No measured shift was compared for Nb.", "limits": "There is no silicon channel, gate metal or fixed charge, and the layer was put at the interface by hand. The potentials have no explicit long-range electrostatics. PET-MAD's energies favour large dipoles more than r²SCAN's do, so it probably exaggerates differences between layers. The slab's free faces can set its gap. The melt's height is fixed by an assumed volume for each oxide, which the added thickness mostly repeats.", "note": "This is one small glass. Its step scatters from glass to glass by 0.6 to 1.2 V, depending on the layer, so only the mean of many is a prediction. A state's shares are as the DFT code divides it among the atoms, and another division would give other shares.", "zero_of_the_shifts": "The blank only adds HfO₂ to HfO₂, which should shift nothing, yet its vacuum step lies 0.26 ± 0.05 V from that of the stack with no layer, for an unknown cause. So the zero of these shifts is unsure by about that much, and those from the blank were mostly more negative than the measured ones.", "threshold_shift_of_all_cells_V": {"mean": 0.104, "standard_error": 0.074, "cells": 128, "mean_from_the_stack_with_no_layer": 0.369}, "r2SCAN": {"vacuum_step_hafnia_less_silica_eV": -0.859, "slab_gap_eV": 3.54, "highest_filled_state_shares": {"O": 0.95, "Si": 0.0, "Hf": 0.04, "Lu": 0.01, "Nb": 0.0}, "lowest_empty_state_shares": {"O": 0.33, "Si": 0.01, "Hf": 0.04, "Lu": 0.01, "Nb": 0.61}, "threshold_shift_V": -0.73, "largest_force_left_eV_per_angstrom": 0.108, "dopants": {"Lu": {"effective_coordination_number": 5.51, "oxygen_bond_angstrom": 2.237, "share_of_its_oxygens_on_Si": 0.32, "share_of_its_oxygens_on_Hf": 0.63}, "Nb": {"effective_coordination_number": 4.9, "oxygen_bond_angstrom": 1.924, "share_of_its_oxygens_on_Si": 0.21, "share_of_its_oxygens_on_Hf": 0.68}}, "Si_O_Si_bridges": 42, "oxygens_on_one_Si": 12, "O_O_bonds": 0}, "structure_from_the_learned_potentials": {"cell_angstrom": [10.5, 10.5, 30.0], "elements": "O Si O O Si O O O O O O O Si Si O O Si Si O O Si O O O O O O Si Si O Si Si O Si Si Si O Si O O O Si Si O O O O O Si Si O O Si Si O O O O O O Si O O O O Si O O O O Si O O O O Hf O O Hf O O O O O O O Hf O O O O O O Hf O O O O Hf O O O Hf Hf O O Hf Hf O O O O O O O O Hf O Hf O Hf Hf O Hf O Hf O Hf O Hf Hf O Hf O O Hf O Hf Hf O O Hf O Hf O O O Lu Lu Nb Lu Lu O Nb O O O O O O Nb O O O O O O Nb", "tags": "111010100010011100000100100111111011000101011111000100100001010010110010122222112211112221212122112212111122211111121222122221212111212122211211111111111111111111111111", "positions_angstrom": [[1.713, 1.109, 20.007], [9.878, 6.451, 12.341], [10.45, 1.153, 10.569], [10.174, 3.996, 5.483], [5.299, 2.885, 11.438], [6.128, 1.006, 5.961], [5.721, 1.72, 10.413], [4.032, 7.667, 8.584], [0.287, 7.834, 7.799], [8.171, 8.088, 8.149], [6.592, 8.724, 12.19], [9.475, 1.37, 5.874], [5.433, 10.312, 6.856], [2.992, 4.082, 9.734], [9.633, 9.11, 10.12], [8.708, 10.295, 12.169], [9.619, 8.668, 8.549], [2.504, 10.096, 7.117], [2.319, 4.42, 5.862], [2.261, 8.677, 6.315], [0.765, 8.012, 6.255], [6.727, 7.161, 10.13], [1.303, 0.606, 6.744], [10.314, 9.224, 5.644], [3.102, 6.942, 14.529], [5.412, 8.695, 6.538], [7.575, 3.194, 5.785], [4.179, 2.78, 13.925], [1.35, 6.605, 10.934], [4.446, 2.021, 12.546], [5.69, 7.965, 11.111], [9.188, 0.118, 10.64], [10.118, 3.85, 10.004], [4.936, 7.294, 7.28], [8.152, 6.197, 17.171], [0.543, 2.656, 10.588], [6.409, 2.52, 8.088], [6.594, 1.3, 9.149], [6.242, 6.45, 7.728], [1.996, 2.788, 9.869], [8.523, 5.543, 8.707], [8.004, 9.03, 12.967], [10.264, 0.127, 6.528], [8.024, 0.871, 9.788], [0.677, 3.064, 12.153], [10.209, 6.496, 10.678], [1.742, 6.989, 16.876], [4.711, 6.845, 11.823], [9.132, 2.937, 6.192], [0.816, 5.0, 6.116], [6.099, 10.469, 8.338], [2.103, 7.954, 10.457], [6.217, 2.586, 6.462], [9.75, 4.507, 8.581], [2.189, 5.373, 10.327], [9.269, 3.171, 7.796], [0.504, 5.069, 7.714], [4.152, 6.164, 6.404], [0.719, 6.55, 5.551], [4.569, 9.038, 10.547], [3.755, 4.588, 6.634], [3.606, 4.271, 13.496], [2.544, 9.824, 8.709], [3.454, 4.271, 8.198], [7.644, 9.328, 14.495], [7.463, 6.754, 8.72], [6.389, 3.735, 12.25], [4.309, 3.9, 10.632], [3.888, 0.28, 6.714], [4.923, 3.544, 6.136], [3.285, 8.667, 9.601], [9.679, 10.195, 7.991], [4.43, 2.273, 18.752], [2.809, 2.493, 22.497], [0.083, 2.484, 22.691], [4.213, 7.734, 22.987], [2.841, 0.736, 24.448], [8.093, 0.736, 24.448], [10.448, 4.555, 19.299], [2.499, 1.409, 17.196], [0.077, 5.981, 22.696], [8.087, 4.235, 24.462], [9.632, 2.593, 19.095], [4.118, 0.802, 20.91], [1.746, 3.99, 19.872], [3.85, 6.124, 18.678], [9.46, 4.231, 22.987], [2.837, 4.233, 24.457], [0.402, 0.73, 24.506], [3.389, 4.162, 16.688], [2.8, 5.979, 22.5], [7.931, 4.845, 16.29], [8.05, 5.979, 22.501], [7.649, 5.91, 20.516], [8.06, 2.495, 22.501], [0.083, 9.479, 22.688], [6.758, 0.703, 20.469], [3.641, 7.786, 20.765], [1.55, 2.484, 24.079], [8.089, 7.732, 24.452], [1.137, 9.198, 19.597], [5.648, 7.739, 24.517], [4.25, 2.364, 16.648], [0.006, 0.556, 19.088], [6.859, 7.176, 17.226], [6.773, 4.142, 20.382], [4.213, 4.235, 22.986], [6.802, 2.487, 24.084], [5.329, 9.484, 22.695], [0.576, 1.844, 14.605], [9.076, 7.656, 20.864], [8.78, 2.972, 14.686], [6.585, 7.58, 20.222], [4.005, 4.308, 20.917], [5.562, 0.727, 16.881], [0.398, 7.732, 24.512], [1.732, 5.066, 16.425], [5.653, 0.735, 24.509], [9.465, 7.73, 22.984], [5.646, 4.235, 24.516], [7.985, 9.264, 20.263], [4.219, 0.737, 22.983], [2.838, 7.732, 24.454], [6.797, 5.984, 24.087], [5.334, 2.488, 22.694], [7.896, 2.51, 20.296], [5.326, 5.987, 22.7], [2.854, 9.699, 20.397], [2.807, 9.482, 22.498], [2.835, 5.882, 20.254], [0.293, 7.979, 18.129], [9.288, 0.582, 20.735], [1.549, 9.48, 24.079], [2.249, 9.977, 14.771], [8.059, 9.482, 22.5], [3.143, 2.553, 20.339], [0.395, 4.231, 24.513], [9.47, 0.731, 22.982], [6.8, 9.484, 24.081], [1.218, 9.435, 16.964], [8.573, 5.598, 18.7], [1.546, 5.979, 24.083], [4.194, 9.755, 18.907], [2.776, 8.419, 15.856], [8.973, 7.696, 12.812], [9.263, 5.086, 13.022], [5.456, 3.041, 14.948], [7.197, 4.336, 14.122], [5.129, 7.748, 18.634], [1.386, 0.727, 15.92], [6.594, 9.236, 16.292], [8.807, 2.815, 16.982], [10.233, 1.091, 17.045], [5.657, 0.672, 18.882], [9.316, 9.375, 18.689], [0.993, 4.644, 14.661], [4.599, 8.525, 16.493], [6.74, 9.567, 18.497], [3.207, 1.96, 14.906], [9.273, 4.343, 20.911], [10.413, 3.428, 13.821], [0.185, 4.184, 17.305], [7.219, 2.08, 18.374], [9.475, 7.092, 16.878], [0.922, 6.381, 19.357], [1.047, 6.574, 12.569], [5.85, 6.036, 14.304], [4.285, 6.021, 13.462]]}, "structure_after_r2SCAN": {"cell_angstrom": [10.5, 10.5, 30.0], "elements": "O Si O O Si O O O O O O O Si Si O O Si Si O O Si O O O O O O Si Si O Si Si O Si Si Si O Si O O O Si Si O O O O O Si Si O O Si Si O O O O O O Si O O O O Si O O O O Si O O O O Hf O O Hf O O O O O O O Hf O O O O O O Hf O O O O Hf O O O Hf Hf O O Hf Hf O O O O O O O O Hf O Hf O Hf Hf O Hf O Hf O Hf O Hf Hf O Hf O O Hf O Hf Hf O O Hf O Hf O O O Lu Lu Nb Lu Lu O Nb O O O O O O Nb O O O O O O Nb", "tags": "111010100010011100000100100111111011000101011111000100100001010010110010122222112211112221212122112212111122211111121222122221212111212122211211111111111111111111111111", "positions_angstrom": [[2.288, 1.548, 20.194], [9.997, 6.532, 12.37], [10.5, 1.196, 10.487], [10.174, 3.996, 5.483], [5.433, 2.962, 11.468], [6.128, 1.006, 5.961], [5.799, 1.76, 10.454], [4.032, 7.667, 8.584], [0.287, 7.834, 7.799], [8.171, 8.088, 8.149], [6.718, 8.813, 12.156], [9.475, 1.37, 5.874], [5.433, 10.312, 6.856], [3.073, 4.107, 9.761], [9.657, 9.126, 10.113], [8.815, 10.393, 12.138], [9.619, 8.668, 8.549], [2.504, 10.096, 7.117], [2.319, 4.42, 5.862], [2.261, 8.677, 6.315], [0.765, 8.012, 6.255], [6.747, 7.175, 10.135], [1.303, 0.606, 6.744], [10.314, 9.224, 5.644], [3.35, 6.985, 14.752], [5.412, 8.695, 6.538], [7.575, 3.194, 5.785], [4.426, 2.952, 13.994], [1.453, 6.64, 10.964], [4.605, 2.142, 12.631], [5.774, 8.053, 11.111], [9.243, 0.161, 10.587], [10.162, 3.872, 9.994], [4.936, 7.294, 7.28], [8.644, 6.595, 17.224], [0.606, 2.69, 10.573], [6.409, 2.52, 8.088], [6.594, 1.3, 9.149], [6.242, 6.45, 7.728], [2.073, 2.819, 9.889], [8.523, 5.543, 8.707], [8.131, 9.13, 12.939], [10.264, 0.127, 6.528], [8.044, 0.868, 9.746], [0.736, 3.097, 12.132], [10.313, 6.524, 10.708], [2.208, 7.282, 17.053], [4.792, 6.985, 11.897], [9.132, 2.937, 6.192], [0.816, 5.0, 6.116], [6.099, 10.469, 8.338], [2.186, 7.995, 10.493], [6.217, 2.586, 6.462], [9.75, 4.507, 8.581], [2.289, 5.406, 10.362], [9.269, 3.171, 7.796], [0.504, 5.069, 7.714], [4.152, 6.164, 6.404], [0.719, 6.55, 5.551], [4.65, 9.096, 10.505], [3.755, 4.588, 6.634], [3.848, 4.434, 13.536], [2.544, 9.824, 8.709], [3.454, 4.271, 8.198], [7.819, 9.485, 14.461], [7.463, 6.754, 8.72], [6.555, 3.816, 12.252], [4.414, 3.936, 10.636], [3.888, 0.28, 6.714], [4.923, 3.544, 6.136], [3.336, 8.7, 9.602], [9.679, 10.195, 7.991], [4.949, 2.694, 18.814], [3.419, 2.956, 22.588], [0.694, 2.948, 22.783], [4.824, 8.198, 23.078], [3.452, 1.2, 24.539], [8.703, 1.2, 24.54], [11.051, 5.0, 19.352], [3.003, 1.54, 17.325], [0.687, 6.445, 22.787], [8.697, 4.699, 24.554], [10.213, 3.04, 19.183], [4.739, 1.262, 20.984], [2.329, 4.421, 19.939], [4.435, 6.522, 18.794], [10.07, 4.695, 23.078], [3.448, 4.697, 24.549], [1.013, 1.193, 24.598], [3.751, 4.464, 16.73], [3.411, 6.442, 22.591], [8.418, 5.241, 16.336], [8.661, 6.443, 22.593], [8.261, 6.349, 20.607], [8.67, 2.959, 22.593], [0.694, 9.943, 22.779], [7.356, 1.154, 20.581], [4.23, 8.237, 20.84], [2.161, 2.948, 24.171], [8.7, 8.196, 24.544], [1.817, 9.681, 19.484], [6.259, 8.203, 24.608], [4.618, 2.644, 16.778], [0.619, 1.009, 19.181], [7.342, 7.572, 17.327], [7.378, 4.586, 20.524], [4.824, 4.699, 23.078], [7.412, 2.951, 24.175], [5.94, 9.947, 22.786], [0.887, 1.9, 14.569], [9.691, 8.118, 20.943], [9.068, 3.129, 14.84], [7.199, 8.028, 20.314], [4.581, 4.756, 21.013], [6.06, 1.137, 16.968], [1.009, 8.196, 24.603], [2.191, 5.445, 16.27], [6.263, 1.199, 24.601], [10.075, 8.194, 23.075], [6.256, 4.699, 24.607], [8.577, 9.714, 20.361], [4.829, 1.201, 23.074], [3.448, 8.196, 24.546], [7.407, 6.448, 24.178], [5.945, 2.952, 22.785], [8.51, 2.963, 20.409], [5.937, 6.451, 22.792], [3.445, 10.165, 20.476], [3.418, 9.946, 22.59], [3.394, 6.324, 20.35], [0.781, 8.352, 18.231], [9.9, 1.047, 20.837], [2.16, 9.943, 24.17], [2.814, 10.208, 14.8], [8.67, 9.946, 22.591], [3.719, 3.012, 20.449], [1.006, 4.695, 24.604], [10.08, 1.195, 23.073], [7.41, 9.948, 24.172], [1.609, 9.697, 16.868], [9.112, 6.005, 18.752], [2.156, 6.443, 24.175], [4.807, 10.195, 19.026], [3.22, 8.664, 15.942], [9.091, 7.79, 12.811], [9.416, 5.17, 13.063], [5.731, 3.222, 14.961], [7.491, 4.45, 14.128], [5.672, 8.165, 18.781], [1.894, 0.969, 15.934], [6.995, 9.625, 16.371], [9.348, 3.26, 17.103], [10.82, 1.521, 17.144], [6.248, 1.119, 19.007], [9.905, 9.842, 18.815], [1.26, 4.712, 14.644], [5.024, 8.856, 16.611], [7.32, 10.032, 18.578], [3.438, 2.248, 15.044], [9.891, 4.815, 20.99], [10.675, 3.477, 13.872], [0.72, 4.659, 17.351], [7.773, 2.524, 18.494], [9.938, 7.54, 16.935], [1.454, 6.84, 19.533], [1.164, 6.666, 12.601], [6.148, 6.154, 14.3], [4.54, 6.16, 13.556]]}, "run_times": ["melt and quench of 2 cells with the learned potential PET-MAD, 64 runs (168 atoms): 2,389 to 7,216 s each on 4 vCPUs (AMD EPYC, Intel Xeon).", "r²SCAN relaxation, 128 runs (168 atoms): 129 to 948 s each on 16 vCPUs (AMD EPYC, Intel Xeon).", "HSE06 single point, 4 runs (168 atoms): 418 to 875 s each on 16 vCPUs (AMD EPYC, Intel Xeon)."]}